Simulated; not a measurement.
{"formula": "Tl3ScCr2Se6", "space_group": "C2/m", "property": "plasma frequency and Fermi velocity", "method": {"name": "r²SCAN", "program": "The DFT code and BoltzTraP2 26.3.1", "known_error": "In our tests on 28 metals, its plasma frequencies missed the measured ones by 13% in the median and were mostly too high, most of all in the magnets Fe and FeSn, at 1.7 and 2.6 times the measured."}, "notes": ["BoltzTraP2 interpolated the bands from 546 irreducible k-points. The sums over the Fermi surface are at 300 K, without spin–orbit coupling. The plasma frequency is Drude's, unscreened. All electrons are taken to have one mean free path λ, which isn't calculated. Correlations that make electrons heavier are left out.", "These are the figures of the magnetic order that is given, and can change much with that order.", "The remaining notes are on the crystal's structure and ground state.", "Without a U, r²SCAN can turn an insulating sulfide or selenide with moments into a metal, as r²SCAN did GaV₄S₈ in our tests, though most such metals had no gap in HSE06 either.", "r²SCAN can give a metal moments that are too large, or that the real one lacks, and can choose the wrong order."], "caution": "Some of these results are doubtful; see the notes after them.", "values": {"plasma_frequency_eV": 0.56, "rms_fermi_velocity_1e5_m_per_s": 2.75, "resistivity_times_mean_free_path_1e-16_ohm_m2": 477, "lowest_plasma_frequency_eV": 0.38, "highest_plasma_frequency_eV": 0.71, "resistivity_times_mean_free_path_along_best_axis_1e-16_ohm_m2": 308, "resistivity_times_mean_free_path_along_worst_axis_1e-16_ohm_m2": 864, "spin_polarisation_of_current_percent": 55}, "structure": {"cell": {"a": 6.661, "b": 11.521, "c": 7.957, "beta": 106.16}, "sites": [["Tl", "2a", 0, 0, 0], ["Tl", "4g", 0, 0.3395, 0], ["Sc", "2d", 0, 0.5, 0.5], ["Cr", "4h", 0, 0.1667, 0.5], ["Se", "4i", 0.2124, 0, 0.6812], ["Se", "8j", 0.2362, 0.326, 0.6868]], "relaxed_in": "r²SCAN", "starting_structure": "a calculated one from the Alexandria database"}, "ground_state": {"method": "r²SCAN", "program": "dft", "energy_above_hull_meV_per_atom": 23, "magnetic_order": "ferromagnetic", "kind_of_order_is_decided_in_this_method": false}, "notes_on_the_results": {"notes": ["The plasma frequency is 0.71 eV at 9° from c, 0.52 at 9° from the normal to the bc plane and 0.38 along b, with a root mean square of 0.56.", "The resistivity times λ is 308 × 10⁻¹⁶ Ω m² at 10° from [10−1], 530 at 20° from [101] and 864 along b, with a harmonic mean of 477.", "The mean plasma frequency is 0.49 eV for the majority spin and 0.26 eV for the minority spin, which add in squares. In these sums the two spins have 0.03 and 0.01 states per eV and atom, with root-mean-square velocities of 2.65 and 3.23 × 10⁵ m/s. With one relaxation time, the current's spin polarisation is 55%, in favour of the majority spin.", "In this method it has few carriers, whose number rests on a slight overlap of the bands, so these figures are only rough.", "The remaining notes are on the crystal's structure and ground state.", "The magnetic order is undecided, since the lowest states are too close to rank with confidence."]}, "run_times": {"this_property": ["r²SCAN single point with band energies, 5 runs (12 atoms, 384 k-points, spin-polarised): from 47 s (bands at 77 k-points) to 3.4 min (bands at 320 k-points) on 16 vCPUs (Intel Xeon), summing to 9.8 min.", "BoltzTraP2, band interpolation and Boltzmann transport, 3 runs (12 atoms, 4 bands): from 2 s (77 irreducible k-points) to 2 s (546 irreducible k-points) on 4 vCPUs (AMD EPYC), summing to 6 s.", "Together these used 2.6 vCPU-hours."]}}